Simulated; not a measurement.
{"formula": "AgAuZn5", "space_group": "Imma", "property": "plasma frequency and Fermi velocity", "method": {"name": "r²SCAN", "program": "The DFT code and BoltzTraP2 26.3.1", "known_error": "In our tests on 28 metals, its plasma frequencies missed the measured ones by 13% in the median and were mostly too high, most of all in the magnets Fe and FeSn, at 1.7 and 2.6 times the measured."}, "notes": ["BoltzTraP2 interpolated the bands from 428 irreducible k-points. The sums over the Fermi surface are at 300 K, without spin–orbit coupling. The plasma frequency is Drude's, unscreened. All electrons are taken to have one mean free path λ, which isn't calculated. Correlations that make electrons heavier are left out."], "structure": {"cell": {"a": 8.073, "b": 8.215, "c": 6.743}, "sites": [["Ag", "4e", 0, 0.25, 0.3123], ["Au", "4a", 0, 0, 0], ["Zn", "4e", 0, 0.25, 0.7], ["Zn", "8g", 0.25, 0.0073, 0.25], ["Zn", "8i", 0.2183, 0.25, 0.987]], "relaxed_in": "r²SCAN", "starting_structure": "a calculated one from the Alexandria database"}, "values": {"plasma_frequency_eV": 6.3, "rms_fermi_velocity_1e5_m_per_s": 10.6, "resistivity_times_mean_free_path_1e-16_ohm_m2": 13.6, "lowest_plasma_frequency_eV": 5.58, "highest_plasma_frequency_eV": 6.72, "resistivity_times_mean_free_path_along_best_axis_1e-16_ohm_m2": 12.1, "resistivity_times_mean_free_path_along_worst_axis_1e-16_ohm_m2": 16.5}, "ground_state": {"method": "r²SCAN", "program": "dft", "energy_above_hull_meV_per_atom": 37, "magnetic_order": "none"}, "notes_on_the_results": {"notes": ["The plasma frequency is 6.72 eV along b, 6.54 along a and 5.58 along c, with a root mean square of 6.30. On their own k-mesh, these sums have 0.22 states per eV and atom at the Fermi level.", "The resistivity times λ is 12.1 × 10⁻¹⁶ Ω m² along b, 13.1 along a and 16.5 along c, with a harmonic mean of 13.6."]}, "run_times": {"this_property": ["r²SCAN single point with band energies, 5 runs (14 atoms, 192 k-points): from 11 s (bands at 64 k-points) to 72 s (bands at 320 k-points) on 16 vCPUs, summing to 2.5 min.", "BoltzTraP2, band interpolation and Boltzmann transport, 3 runs (14 atoms): from 11 s (5 bands, 64 irreducible k-points) to 15 s (6 bands, 171 irreducible k-points) on 4 vCPUs (AMD EPYC), summing to 39 s.", "Together these used 43 vCPU-minutes."]}}